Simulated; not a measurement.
{"series": "Au on C's site in diamond, at each charge, as a scatterer of heat", "what_changes": "the charge", "about": "These values are gathered from the members' own records, and the series may have further members that aren't given here. A pair of members is compared in the methods that have both. The methods disagree on it if two put it in opposite orders, each by more than any stated margin, and it's otherwise too close to tell if one is within that margin. Signs are counted likewise. A percentage is null where the mean size is within the margin. Agreement between methods doesn't show that they're right.", "quantities": [{"quantity": "the thermal resistivity that 1e20 defects per cm³ add at 300 K, in m K/kW", "methods_and_checks": ["Each value is from VASP's force constants in that method, our T-matrix for one defect, and phono3py's Boltzmann equation, with our own sum over the three lowest branches. HSE06 and PBEsol take part of their force constants from r²SCAN, so the three aren't independent. Scattering by free carriers is left out, and for dopants that give them the measured added resistivity is typically four times r²SCAN's. For other impurities r²SCAN's is typically off by a factor of 1.6, either way. Both missed our pass mark of 1.5. Defects nearly always lower the conductivity, so the tally of signs says little here."], "members": [{"member": "a charge of 0", "r²SCAN": 1.77, "HSE06": 1.64, "PBEsol": 1.74}, {"member": "a charge of −1", "note": "It's rough in every method, for a reason that its own record gives.", "r²SCAN": 2.83, "HSE06": 2.67, "PBEsol": 2.95}], "agreement": {"all methods": {"on_each_member's_sign": {"agree": 2, "disagree": 0}, "on_each_pair's_order": {"agree": 1, "disagree": 0}}, "HSE06 against r²SCAN": {"on_each_member's_sign": {"agree": 2, "disagree": 0}, "on_each_pair's_order": {"agree": 1, "disagree": 0}, "mean_difference": -0.145, "mean_absolute_difference_as_percent_of_the_mean_size": 6.3, "mean_absolute_difference_in_changes_between_members_as_percent_of_their_mean_size": 2.8}, "PBEsol against r²SCAN": {"on_each_member's_sign": {"agree": 2, "disagree": 0}, "on_each_pair's_order": {"agree": 1, "disagree": 0}, "mean_difference": 0.045, "mean_absolute_difference_as_percent_of_the_mean_size": 3.3, "mean_absolute_difference_in_changes_between_members_as_percent_of_their_mean_size": 14.2}}}, {"quantity": "the fall in the conductivity, as a mean over directions, at 300 K with 1e20 defects per cm³, in per cent", "methods_and_checks": ["Each value is from VASP's force constants in that method, our T-matrix for one defect, and phono3py's Boltzmann equation, with our own sum over the three lowest branches. HSE06 and PBEsol take part of their force constants from r²SCAN, so the three aren't independent. Scattering by free carriers is left out, and for dopants that give them the measured added resistivity is typically four times r²SCAN's. For other impurities r²SCAN's is typically off by a factor of 1.6, either way. Both missed our pass mark of 1.5. Defects nearly always lower the conductivity, so the tally of signs says little here."], "members": [{"member": "a charge of 0", "r²SCAN": 79.9, "HSE06": 80.5, "PBEsol": 79.5}, {"member": "a charge of −1", "note": "It's rough in every method, for a reason that its own record gives.", "r²SCAN": 86.4, "HSE06": 87.0, "PBEsol": 86.7}], "agreement": {"margin": 1.0, "all methods": {"on_each_member's_sign": {"agree": 2, "disagree": 0}, "on_each_pair's_order": {"agree": 1, "disagree": 0}}, "HSE06 against r²SCAN": {"on_each_member's_sign": {"agree": 2, "disagree": 0}, "on_each_pair's_order": {"agree": 1, "disagree": 0}, "mean_difference": 0.6, "mean_absolute_difference_as_percent_of_the_mean_size": 0.7, "mean_absolute_difference_in_changes_between_members_as_percent_of_their_mean_size": 0.0}, "PBEsol against r²SCAN": {"on_each_member's_sign": {"agree": 2, "disagree": 0}, "on_each_pair's_order": {"agree": 1, "disagree": 0}, "mean_difference": -0.05, "mean_absolute_difference_as_percent_of_the_mean_size": 0.4, "mean_absolute_difference_in_changes_between_members_as_percent_of_their_mean_size": 10.8}}}, {"quantity": "the guest's mean stiffness against being moved alone, as a change in per cent from that of the atom that it replaces", "methods_and_checks": ["Each value is from VASP's force constants in that method, our T-matrix for one defect, and phono3py's Boltzmann equation, with our own sum over the three lowest branches. HSE06 and PBEsol take part of their force constants from r²SCAN, so the three aren't independent. Scattering by free carriers is left out, and for dopants that give them the measured added resistivity is typically four times r²SCAN's. For other impurities r²SCAN's is typically off by a factor of 1.6, either way. Both missed our pass mark of 1.5."], "members": [{"member": "a charge of 0", "r²SCAN": -11.0, "HSE06": -13.0, "PBEsol": -9.0}, {"member": "a charge of −1", "note": "It's rough in every method, for a reason that its own record gives.", "r²SCAN": -12.0, "HSE06": -14.0, "PBEsol": -11.0}], "agreement": {"margin": 2.0, "all methods": {"on_each_member's_sign": {"agree": 2, "disagree": 0}, "on_each_pair's_order": {"agree": 0, "disagree": 0, "too_close_to_tell": 1}}, "HSE06 against r²SCAN": {"on_each_member's_sign": {"agree": 2, "disagree": 0}, "on_each_pair's_order": {"agree": 0, "disagree": 0, "too_close_to_tell": 1}, "mean_difference": -2.0, "mean_absolute_difference_as_percent_of_the_mean_size": 17.4, "mean_absolute_difference_in_changes_between_members_as_percent_of_their_mean_size": null}, "PBEsol against r²SCAN": {"on_each_member's_sign": {"agree": 2, "disagree": 0}, "on_each_pair's_order": {"agree": 0, "disagree": 0, "too_close_to_tell": 1}, "mean_difference": 1.5, "mean_absolute_difference_as_percent_of_the_mean_size": 13.0, "mean_absolute_difference_in_changes_between_members_as_percent_of_their_mean_size": null}}}]}